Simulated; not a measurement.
{"step": "Zr(MeCp)2* + H* → Zr(MeCp)* + MeCpH*", "abbreviations": {"MeCpH": "1-methylcyclopentadiene, C6H8", "MeCp": "methylcyclopentadienyl, C6H7"}, "face": "D0₂₃-ZrAl₃(110)", "about": "Part of a network of reactions for the thermal atomic layer deposition of ZrAl3 on itself. The slab was cut from the crystal at rev-vdW-DF2's lattice (a = 4.007, c = 17.296 Å), and is 8.6 Å thick, with its lowest 57% of atoms held and Al outermost. In rev-vdW-DF2 it had the lowest surface energy of 26 endings of 5 low-index faces that aren't polar, each in its smallest cell, at chemical potentials midway between those of the film's equilibria with its two neighbouring solids. In rev-vdW-DF2's tests of this slab with Cl, CO and an adatom, a finer k-mesh than the energies' moved an energy of adsorption by up to 0.03 eV (1.9%), a wider cell (where the site was the same) by 0.01 eV (0.7%), and more held layers by 0.05 eV (3.6%), where the percentages are of those energies' mean size. The film is taken to be this form of the crystal, though it may grow in another, or be amorphous.", "method": "Plane-wave PAW DFT in our DFT code. rev-vdW-DF2 made the structures and vibrations, from starts that learned potentials proposed, and r²SCAN+rVV10, optB88-vdW and RPBE are single points on those structures. optB88-vdW is close kin to rev-vdW-DF2, so their agreement shows little, and RPBE has no dispersion, so it binds large fragments too weakly. A star marks what is adsorbed. Each fragment is alone in its cell on a clean face, where a film that grows is crowded and rough. Energies are electronic, with no zero-point energy unless they say so. The slab is Al110Zr30, with its lowest 80 atoms held, in a cell of 2.45 nm² by 27.5 Å, with a dipole correction. Its k-mesh is 2×2 shifted for structures and 2×2 shifted for energies, which are extrapolated from a Gaussian smearing of 0.2 eV. Each energy had a search for lower electronic states. rev-vdW-DF2's also tested for a magnet, and the other methods have spin only where it found one. Wavenumbers are with the slab held still, so by the reduced mass the stretch of a bond to one of its atoms is too low, by up to about half where that atom is much the lighter. Reactants and products are each at their lowest found, and apart, from runs that aren't among those timed here. Atoms count as bonded within 1.22 times the sum of their covalent radii plus 0.1 Å, and hollows of different stacking aren't told apart.", "search": "The learned potential PET-MAD began 64 scans, and refined the lowest, which it also tried at 24 other places. Another learned potential climbed from 32 copies of the lowest tops. DFT tried 1 of the lowest paths, and a lower one may exist. Moves between sites and conformers are taken to be faster than the step. One calculator jumped between all these structures, which is the likely cause of any warning on its trajectory's energy.", "known_errors": ["Against 15 barriers of small molecules on Ru, Rh, Ir and NiAl, derived from measurements (three are those of functionals that match molecular beams, one of them RPBE), the mean absolute error was 0.41 eV (46% of the mean size) in rev-vdW-DF2, 0.50 (55%) in r²SCAN+rVV10, 0.35 (39%) in optB88-vdW and 0.16 (18%) in RPBE. On average rev-vdW-DF2 put the 7 from the gas 0.56 eV (77%) too low, the 5 splittings on the surface 0.29 eV (31%) too low and the 3 recombinations 0.28 eV (22%) too high. In rev-vdW-DF2, 29 differences between them of over 0.2 eV (0.87 on average) were 58% off, and 86% had the right sign. So rev-vdW-DF2 missed our pass mark (0.2 eV and 25%, with differences under 50% off and 85% right in sign). RPBE met it. Trends between faces are barely tested. No measured case had a halogen, a precursor or a large ligand, or was on Mo or a silicide.", "In all 26 whole reactions that were checked against tabulated enthalpies (of metal halides, carbonyls and RuO₄), all four methods put the way from the gaseous precursor to the film too far uphill, by a mean 1.6 to 1.9 eV a molecule (47% to 57% of the mean size). Their spread doesn't show this error, and how it's shared among the steps is unknown.", "A random 162 steps were searched again on PET-MAD alone, about three times as hard and from another seed. In rev-vdW-DF2 its top was over 0.1 eV lower (about 14% of a typical barrier) in 24, and that much higher in 11. Only 10 of the lower ones were converged saddles that lead to the products, and those were at most 0.5 eV lower.", "As a test of the program alone, VASP made r²SCAN+rVV10 single points on the same structures for 1099 steps of smaller fragments without spin. Its barriers differed from our DFT code's by a mean 0.004 eV (0.6% of their mean size), and by at most 0.03."], "outcome": "The top is a saddle that was converged on DFT's forces, with a negative curvature along its mode. DFT relaxations from its two sides gave the structures before and after it. Those could stop at 0.05 eV/Å, so either may be a shelf and no true minimum. It's the highest point of a path of several stages, not all of which DFT followed. The Zr–C distance is already 2.98 Å in the minimum before this saddle, which is past what counts as a bond. ", "top_above_the_reactants_eV": {"rev-vdW-DF2": 0.72, "r²SCAN+rVV10": 0.78, "optB88-vdW": 0.77, "RPBE": 0.8, "range": "0.08 eV, 10% of their mean size (0.06 eV without RPBE)"}, "reaction_energy_eV": {"rev-vdW-DF2": -0.11, "r²SCAN+rVV10": 0.0, "optB88-vdW": -0.16, "RPBE": -0.45, "range": "0.45 eV, 250% of their mean size (0.16 eV without RPBE)", "signs": "too near zero to tell"}, "rates": {"about": "By transition-state theory, at kT/h over the highest in free energy of the top and the two sides, with no tunnelling, diffusion or count of equivalent paths. Where two fragments meet, a constant is per site, and is to be multiplied by both coverages. The adsorbate's atoms vibrate harmonically on a rigid slab, with imaginary modes and those under 50 cm⁻¹ raised to that, which understates the entropy of what is loosely bound.", "°C": [200, 300, 400], "forward": {"rev-vdW-DF2_zero_point_change_to_the_top_eV": -0.02, "rev-vdW-DF2_prefactor_over_the_top_at_300_°C_per_s": "3.9e+12", "log10_rate_constant_per_s": {"rev-vdW-DF2": [5.1, 6.5, 7.4], "r²SCAN+rVV10": [4.4, 5.9, 6.9], "optB88-vdW": [4.5, 6.0, 7.0], "RPBE": [4.2, 5.7, 6.7], "range": [0.9, 0.8, 0.7], "range_without_RPBE": [0.7, 0.6, 0.5]}}, "backward": {"rev-vdW-DF2_zero_point_change_to_the_top_eV": -0.17, "rev-vdW-DF2_prefactor_over_the_top_at_300_°C_per_s": "4.3e+12", "log10_rate_constant_per_s": {"rev-vdW-DF2": [5.6, 6.9, 7.8], "r²SCAN+rVV10": [6.1, 7.3, 8.2], "optB88-vdW": [4.5, 6.0, 7.0], "RPBE": [1.0, 3.1, 4.6], "range": [5.1, 4.2, 3.6], "range_without_RPBE": [1.6, 1.3, 1.2]}}}, "in_rev-vdW-DF2": {"apart": {"Zr(MeCp)2*": "Zr to 5 Al; C to 1 Al", "H*": "H to 2 Al", "Zr(MeCp)*": "Zr to 5 Al", "MeCpH*": "C to 1 Al (×2)"}, "along_the_path": {"before": {"eV_against_the_top_on_the_structures_mesh": -0.94, "parting_Zr1–C13_Å": 2.98, "forming_C13–H28_Å": 3.01, "bonded": "Zr to 5 Al; C to 1 Al; H to 1 Al"}, "top": {"eV_against_the_top_on_the_structures_mesh": 0.0, "parting_Zr1–C13_Å": 2.65, "forming_C13–H28_Å": 1.57, "bonded": "Zr to 5 Al; C to 1 Al (×2)"}, "after": {"eV_against_the_top_on_the_structures_mesh": -0.57, "parting_Zr1–C13_Å": 3.17, "forming_C13–H28_Å": 1.11, "bonded": "Zr to 5 Al; C to 1 Al (×4)"}}, "at_the_top": {"bonds_to_the_slab_Å": {"Zr1–Al(s)": [2.87, 2.93, 2.94, 2.94, 3.04], "C7–Al(s)": [2.31], "C11–Al(s)": [2.42]}, "own_bonds_Å": {"C2–C6": 1.49, "C6–C7": 1.41, "C7–C9": 1.43, "Zr1–C11": 2.64, "C9–C11": 1.44, "Zr1–C13": 2.65, "C6–C13": 1.46, "C11–C13": 1.49, "Zr1–C19": 2.54, "C15–C19": 1.5, "Zr1–C20": 2.56, "C19–C20": 1.43, "Zr1–C22": 2.56, "C20–C22": 1.42, "Zr1–C24": 2.53, "C22–C24": 1.42, "Zr1–C26": 2.51, "C19–C26": 1.42, "C24–C26": 1.42, "Zr1–H28": 2.0}, "bader_charge_e": -0.28, "bader_charges_e": {"Zr1": 1.34, "C2": 0.03, "C6": -0.03, "C7": -0.32, "C9": -0.16, "C11": -0.39, "C13": -0.12, "C15": 0.04, "C19": -0.11, "C20": -0.2, "C22": -0.15, "C24": -0.16, "C26": -0.16}, "work_function_eV": {"clean": 4.21, "with_it": 3.71}, "largest_move_of_a_slab_atom_Å": 0.32, "wavenumbers_cm-1": "1079i 47 55 65 79 102 107 112 129 140 143 159 165 178 198 245 285 288 302 331 336 347 503 529 590 601 610 622 666 715 750 762 767 792 818 829 846 867 896 923 934 964 965 990 1003 1014 1015 1039 1048 1062 1069 1178 1210 1218 1227 1271 1316 1335 1351 1353 1368 1383 1390 1403 1414 1421 1429 1448 1461 1472 2898 2931 2938 2979 2991 3006 3018 3071 3074 3075 3116 3130 3136 3139", "structure_Å": "Zr1 0.00 0.00 1.41; C2 -4.24 2.19 2.79; H3 -4.52 1.21 2.38; H4 -4.93 2.95 2.38; H5 -4.42 2.14 3.88; C6 -2.82 2.52 2.51; C7 -2.28 3.82 2.33; H8 -2.84 4.74 2.46; C9 -0.85 3.74 2.30; H10 -0.17 4.59 2.30; C11 -0.48 2.36 2.48; H12 0.46 2.13 2.98; C13 -1.72 1.58 2.67; H14 -1.82 0.92 3.54; C15 -1.79 -1.97 3.82; H16 -1.74 -2.56 4.75; H17 -2.26 -2.61 3.05; H18 -2.47 -1.12 4.00; C19 -0.43 -1.53 3.39; C20 0.45 -2.25 2.53; H21 0.24 -3.24 2.12; C22 1.71 -1.57 2.48; H23 2.58 -1.88 1.91; C24 1.61 -0.43 3.30; H25 2.41 0.29 3.49; C26 0.30 -0.41 3.87; H27 -0.06 0.33 4.58; H28 -1.94 0.38 1.67; Al(s) 0.02 0.09 -1.46; Al(s) 2.34 1.15 0.07; Al(s) -0.06 2.63 0.11; Al(s) -2.32 -0.99 -0.12; Al(s) 0.04 -2.50 -0.33; Al(s) -2.55 4.06 0.05"}}, "notes": ["Whatever has over nine atoms other than H is in a wider cell than the rest. Each energy is taken against its own cell's clean slab."], "run_times": ["a search for a fragment's poses with the learned potential PET-MAD (167 atoms): 1,295 s on 16 vCPUs (Intel Xeon).", "a search for a step's saddles with the learned potential PET-MAD (168 atoms): 9,877 s on 16 vCPUs (AMD EPYC).", "rev-vdW-DF2 search for a saddle and its ends in our DFT code, with the learned potential PET-MAD choosing the steps, 3 runs (168 atoms): 626 to 3,745 s each on 16 vCPUs (AMD EPYC, Intel Xeon).", "rev-vdW-DF2 relaxation of a slab in our DFT code (140 atoms): 65 s on 16 vCPUs (AMD EPYC).", "rev-vdW-DF2 single point on a slab in our DFT code, with a search for lower electronic states, 3 runs (140 to 168 atoms): 54 to 376 s each on 16 vCPUs (AMD EPYC).", "r²SCAN+rVV10 single point on a slab in our DFT code, with a search for lower electronic states, 2 runs (140 to 168 atoms): 183 to 318 s each on 16 vCPUs (AMD EPYC, Intel Xeon).", "optB88-vdW single point on a slab in our DFT code, with a search for lower electronic states, 2 runs (140 to 168 atoms): 87 to 286 s each on 16 vCPUs (Intel Xeon).", "RPBE single point on a slab in our DFT code, with a search for lower electronic states, 2 runs (140 to 168 atoms): 33 to 68 s each on 16 vCPUs (AMD EPYC, Intel Xeon).", "searches for saddles and their ends with a learned potential, and not DFT (168 atoms): 12 s on one shared H100.", "rev-vdW-DF2 force constants of an adsorbate by finite differences in our DFT code, 5 runs (168 atoms): 978 to 3,494 s each on 16 vCPUs (AMD EPYC, Intel Xeon)."]}